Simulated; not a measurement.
{"formula": "ScFe12", "space_group": "I4/mmm", "property": "magnetic ground state among collinear orders", "method": {"name": "r²SCAN", "program": "dft", "known_error": "On metals of V to Ni other than oxides and halides in our tests, it told rightly whether a magnet has a net moment or is an antiferromagnet in 82 of 96, made strong magnets' net moments 14% too large on average, and gave moments to 13 of 22 that have no magnetic order. Its competing phases and elements may have used any of our builds. Put on one zero, their energies agreed within 0.13 meV per atom in nine of ten, but about one magnetic run in fifty ended in another state."}, "notes": ["The moments are spins alone, and a site's is that within a sphere whose radius is about 0.4 of its atom's shortest bond.", "A label such as Fe1 counts that element's sites, in the structure's order.", "Moments that are too large can reverse the polarisation's sign, as they do in iron.", "r²SCAN puts the magnetic metals Cr, Fe and Co too low in energy beside many of their compounds, so one that has been made can seem unstable, most of all where that element is among its competing phases.", "In our tests r²SCAN made most magnetic metals' net moments too large, a few by over half. A weak moment can be several times too large, and even a large one may not be real."], "caution": "Some of these results are doubtful; see the notes after them.", "values": {"magnetic_order": "ferrimagnetic", "kind_of_order_is_decided_in_this_method": true, "net_moment_μB_per_formula_unit": 30.3, "magnetisation_T": 2.13, "site_moments_μB": {"Sc": -0.61, "Fe1": 2.56, "Fe2": 2.89, "Fe3": 2.8}, "spin_polarisation_at_fermi_level_percent": -46, "list_of_orders": [{"order": "parallel spins on Fe1, Fe2 and Fe3 with Sc opposed", "energy_meV_per_magnetic_atom": 0}, {"order": "spins opposed in all of the Fe1–Fe1 pairs at 2.38 Å, none of the Fe2–Fe2 pairs at 2.39 Å, half of the Fe1–Fe3 pairs at 2.42 Å, half of the Fe1–Fe2 pairs at 2.57 Å and all of the Fe1–Fe1 pairs at 4.18 Å", "energy_meV_per_magnetic_atom": 220}, {"order": "spins opposed in all of the Fe1–Fe1 pairs at 2.38 Å, none of the Fe2–Fe2 pairs at 2.39 Å, half of the Fe1–Fe3 pairs at 2.42 Å, half of the Fe1–Fe2 pairs at 2.57 Å and none of the Fe1–Fe1 pairs at 4.18 Å", "energy_meV_per_magnetic_atom": 221}]}, "structure": {"cell": {"a": 8.358, "c": 4.755}, "sites": [["Sc", "2a", 0, 0, 0], ["Fe", "8f", 0.25, 0.25, 0.25], ["Fe", "8i", 0.3572, 0, 0], ["Fe", "8j", 0.2845, 0.5, 0]], "relaxed_in": "r²SCAN", "starting_structure": "a guess, made by putting other elements into another crystal's structure, and relaxing or resizing it with learned potentials"}, "ground_state": {"method": "r²SCAN", "program": "dft", "energy_above_hull_meV_per_atom": 60}, "notes_on_the_results": {"notes": ["By their coarse meshes of k-points, the list's energies can be several meV off.", "The polarisation is averaged over about 0.1 eV, and is negative since it favours the minority spin.", "This is the lowest state found from 21 collinear starts. The list's distances and energies, per Fe, are from rougher runs with fewer k-points, on the structure relaxed from parallel spins. With the two compared states relaxed and with the full k-points, the best other state whose large spins aren't parallel lies 201 meV per Fe higher. The list leaves out further states, from +243 up."]}}